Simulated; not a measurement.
{"series": "A free film of a compound in the phase monoclinic (P2₁/c) with (100) faces, 6 layers of cations thick, at its crystal's own lattice, with 1 × (HCl taken up) on each face of the cell", "what_changes": "the compound", "about": "These values are gathered from the members' own records, and the series may have further members that aren't given here. A pair of members is compared in the methods that have both. The methods disagree on it if two put it in opposite orders, each by more than any stated margin, and it's otherwise too close to tell if one is within that margin. Signs are counted likewise. A percentage is null where the mean size is within the margin. Agreement between methods doesn't show that they're right.", "quantities": [{"quantity": "the mean surface energy of its two faces, against free HCl at 0 K, in J/m²", "methods_and_checks": ["Single points, in VASP unless another code is named, on r²SCAN+rVV10 structures that the learned potential PET-MAD searched, at 0 K with static nuclei. One-shot HSE06 is HSE06's energy and levels on r²SCAN+rVV10's orbitals, without self-consistency. It hasn't been checked against measurements. A search with twice the effort, from another seed, found a lower form, by over 0.02 J/m², in 3 of 34 films with an ending or moved ions that keep their phase. The largest gain was 0.09 J/m², or 8% of their mean surface energy. The records give the forms so found, but a film with no such start may have missed as much."], "members": [{"member": "HfO2", "note": "It was cut through a plane of cations, which left at least one face grooved or stepped, with its outer plane only partly filled. Its layers here are equal groups of cations in order of their heights as cut, and one may span two planes. It lies on another cut of the crystal than the one that breaks the fewest bonds, on which it ended higher or left its phase. Like films may lie on either cut, and a difference between them can be mainly due to that. The bare film that its change counts from lies on another cut of the crystal, so that change includes rearranging the film from one cut to the other. Its cut leaves two unlike faces.", "r²SCAN+rVV10": 0.873, "r²SCAN": 0.702, "PBEsol": 0.65, "LDA": 0.73, "one-shot HSE06": 0.593, "HSE06": 0.586}, {"member": "ZrO2", "r²SCAN+rVV10": 0.752, "r²SCAN": 0.637, "PBEsol": 0.563, "LDA": 0.572, "one-shot HSE06": 0.602, "HSE06": 0.599}, {"member": "Hf0.5Zr0.5O2", "note": "It was cut through a plane of cations, which left at least one face grooved or stepped, with its outer plane only partly filled. Its layers here are equal groups of cations in order of their heights as cut, and one may span two planes. It lies on another cut of the crystal than the one that breaks the fewest bonds, on which it ended higher or left its phase. Like films may lie on either cut, and a difference between them can be mainly due to that. The bare film that its change counts from lies on another cut of the crystal, so that change includes rearranging the film from one cut to the other. Its cut leaves two unlike faces.", "r²SCAN+rVV10": 0.807, "r²SCAN": 0.644, "PBEsol": 0.599, "LDA": 0.682, "one-shot HSE06": 0.547, "HSE06": 0.542}], "agreement": {"margin": 0.02, "all methods": {"on_each_member's_sign": {"agree": 3, "disagree": 0}, "on_each_pair's_order": {"agree": 1, "disagree": 1, "too_close_to_tell": 1}}, "r²SCAN against r²SCAN+rVV10": {"on_each_member's_sign": {"agree": 3, "disagree": 0}, "on_each_pair's_order": {"agree": 2, "disagree": 0, "too_close_to_tell": 1}, "mean_difference": -0.15, "mean_absolute_difference_as_percent_of_the_mean_size": 18.5, "mean_absolute_difference_in_changes_between_members_as_percent_of_their_mean_size": 46.3}, "PBEsol against r²SCAN+rVV10": {"on_each_member's_sign": {"agree": 3, "disagree": 0}, "on_each_pair's_order": {"agree": 3, "disagree": 0}, "mean_difference": -0.207, "mean_absolute_difference_as_percent_of_the_mean_size": 25.5, "mean_absolute_difference_in_changes_between_members_as_percent_of_their_mean_size": 28.1}, "LDA against r²SCAN+rVV10": {"on_each_member's_sign": {"agree": 3, "disagree": 0}, "on_each_pair's_order": {"agree": 3, "disagree": 0}, "mean_difference": -0.149, "mean_absolute_difference_as_percent_of_the_mean_size": 18.4, "mean_absolute_difference_in_changes_between_members_as_percent_of_their_mean_size": 45.5}, "one-shot HSE06 against r²SCAN+rVV10": {"on_each_member's_sign": {"agree": 3, "disagree": 0}, "on_each_pair's_order": {"agree": 1, "disagree": 1, "too_close_to_tell": 1}, "mean_difference": -0.23, "mean_absolute_difference_as_percent_of_the_mean_size": 28.4, "mean_absolute_difference_in_changes_between_members_as_percent_of_their_mean_size": 107.4}, "HSE06 against r²SCAN+rVV10": {"on_each_member's_sign": {"agree": 3, "disagree": 0}, "on_each_pair's_order": {"agree": 1, "disagree": 1, "too_close_to_tell": 1}, "mean_difference": -0.235, "mean_absolute_difference_as_percent_of_the_mean_size": 29.0, "mean_absolute_difference_in_changes_between_members_as_percent_of_their_mean_size": 110.7}}}, {"quantity": "the film's energy over the compound's usual crystal, against free HCl at 0 K, in meV per cation", "methods_and_checks": ["Single points, in VASP unless another code is named, on r²SCAN+rVV10 structures that the learned potential PET-MAD searched, at 0 K with static nuclei. One-shot HSE06 is HSE06's energy and levels on r²SCAN+rVV10's orbitals, without self-consistency. It hasn't been checked against measurements. A search with twice the effort, from another seed, found a lower form, by over 0.02 J/m², in 3 of 34 films with an ending or moved ions that keep their phase. The largest gain was 0.09 J/m², or 8% of their mean surface energy. The records give the forms so found, but a film with no such start may have missed as much."], "members": [{"member": "HfO2", "note": "It was cut through a plane of cations, which left at least one face grooved or stepped, with its outer plane only partly filled. Its layers here are equal groups of cations in order of their heights as cut, and one may span two planes. It lies on another cut of the crystal than the one that breaks the fewest bonds, on which it ended higher or left its phase. Like films may lie on either cut, and a difference between them can be mainly due to that. The bare film that its change counts from lies on another cut of the crystal, so that change includes rearranging the film from one cut to the other. Its cut leaves two unlike faces.", "r²SCAN+rVV10": 247.1, "r²SCAN": 198.7, "PBEsol": 184.0, "LDA": 206.5, "one-shot HSE06": 167.9, "HSE06": 165.9}, {"member": "ZrO2", "r²SCAN+rVV10": 216.7, "r²SCAN": 183.6, "PBEsol": 162.1, "LDA": 164.7, "one-shot HSE06": 173.4, "HSE06": 172.5}, {"member": "Hf0.5Zr0.5O2", "note": "It was cut through a plane of cations, which left at least one face grooved or stepped, with its outer plane only partly filled. Its layers here are equal groups of cations in order of their heights as cut, and one may span two planes. It lies on another cut of the crystal than the one that breaks the fewest bonds, on which it ended higher or left its phase. Like films may lie on either cut, and a difference between them can be mainly due to that. The bare film that its change counts from lies on another cut of the crystal, so that change includes rearranging the film from one cut to the other. Its cut leaves two unlike faces.", "r²SCAN+rVV10": 230.4, "r²SCAN": 183.7, "PBEsol": 171.1, "LDA": 194.7, "one-shot HSE06": 156.2, "HSE06": 154.8}], "agreement": {"margin": 3.0, "all methods": {"on_each_member's_sign": {"agree": 3, "disagree": 0}, "on_each_pair's_order": {"agree": 1, "disagree": 2}}, "r²SCAN against r²SCAN+rVV10": {"on_each_member's_sign": {"agree": 3, "disagree": 0}, "on_each_pair's_order": {"agree": 2, "disagree": 0, "too_close_to_tell": 1}, "mean_difference": -42.7, "mean_absolute_difference_as_percent_of_the_mean_size": 18.5, "mean_absolute_difference_in_changes_between_members_as_percent_of_their_mean_size": 50.3}, "PBEsol against r²SCAN+rVV10": {"on_each_member's_sign": {"agree": 3, "disagree": 0}, "on_each_pair's_order": {"agree": 3, "disagree": 0}, "mean_difference": -59.0, "mean_absolute_difference_as_percent_of_the_mean_size": 25.5, "mean_absolute_difference_in_changes_between_members_as_percent_of_their_mean_size": 28.0}, "LDA against r²SCAN+rVV10": {"on_each_member's_sign": {"agree": 3, "disagree": 0}, "on_each_pair's_order": {"agree": 3, "disagree": 0}, "mean_difference": -42.8, "mean_absolute_difference_as_percent_of_the_mean_size": 18.5, "mean_absolute_difference_in_changes_between_members_as_percent_of_their_mean_size": 53.6}, "one-shot HSE06 against r²SCAN+rVV10": {"on_each_member's_sign": {"agree": 3, "disagree": 0}, "on_each_pair's_order": {"agree": 1, "disagree": 2}, "mean_difference": -65.6, "mean_absolute_difference_as_percent_of_the_mean_size": 28.3, "mean_absolute_difference_in_changes_between_members_as_percent_of_their_mean_size": 118.1}, "HSE06 against r²SCAN+rVV10": {"on_each_member's_sign": {"agree": 3, "disagree": 0}, "on_each_pair's_order": {"agree": 1, "disagree": 2}, "mean_difference": -67.0, "mean_absolute_difference_as_percent_of_the_mean_size": 29.0, "mean_absolute_difference_in_changes_between_members_as_percent_of_their_mean_size": 121.7}}}, {"quantity": "the film's gap, in eV", "methods_and_checks": ["Single points, in VASP unless another code is named, on r²SCAN+rVV10 structures that the learned potential PET-MAD searched, at 0 K with static nuclei. One-shot HSE06 is HSE06's energy and levels on r²SCAN+rVV10's orbitals, without self-consistency. The crystals' ionisation energies in HSE06, one-shot or self-consistent, against 9 from photoemission on oxides and GaN: 7% off on average (our mark is 10%), and 3 are too large in size; the changes between them are 71% off (mark 50%), and 24 of 27 go the right way. This missed our marks. A search with twice the effort, from another seed, found a lower form, by over 0.02 J/m², in 3 of 34 films with an ending or moved ions that keep their phase. The largest gain was 0.09 J/m², or 8% of their mean surface energy. The records give the forms so found, but a film with no such start may have missed as much. With hydrogen on the faces, the levels depend on which of several nearly tied arrangements is lowest. In 33 of our first 94 watered films with several forms, those within 0.1 eV of each other differed by over 0.5 eV in the vacuum's step, and by up to 1.9 eV, or 30% of an ionisation energy. One-shot gaps are wider than self-consistent ones by 10% in TiO2, 32% in CeO2, and within 5% of them in our other compounds that had both."], "members": [{"member": "HfO2", "note": "It was cut through a plane of cations, which left at least one face grooved or stepped, with its outer plane only partly filled. Its layers here are equal groups of cations in order of their heights as cut, and one may span two planes. It lies on another cut of the crystal than the one that breaks the fewest bonds, on which it ended higher or left its phase. Like films may lie on either cut, and a difference between them can be mainly due to that. The bare film that its change counts from lies on another cut of the crystal, so that change includes rearranging the film from one cut to the other. Its cut leaves two unlike faces.", "r²SCAN+rVV10": 4.52, "one-shot HSE06": 5.76, "HSE06": 5.64}, {"member": "ZrO2", "r²SCAN+rVV10": 3.86, "one-shot HSE06": 5.01, "HSE06": 4.86}, {"member": "Hf0.5Zr0.5O2", "note": "It was cut through a plane of cations, which left at least one face grooved or stepped, with its outer plane only partly filled. Its layers here are equal groups of cations in order of their heights as cut, and one may span two planes. It lies on another cut of the crystal than the one that breaks the fewest bonds, on which it ended higher or left its phase. Like films may lie on either cut, and a difference between them can be mainly due to that. The bare film that its change counts from lies on another cut of the crystal, so that change includes rearranging the film from one cut to the other. Its cut leaves two unlike faces.", "r²SCAN+rVV10": 4.31, "one-shot HSE06": 5.54, "HSE06": 5.39}], "agreement": {"margin": 0.05, "all methods": {"on_each_member's_sign": {"agree": 3, "disagree": 0}, "on_each_pair's_order": {"agree": 3, "disagree": 0}}, "one-shot HSE06 against r²SCAN+rVV10": {"on_each_member's_sign": {"agree": 3, "disagree": 0}, "on_each_pair's_order": {"agree": 3, "disagree": 0}, "mean_difference": 1.21, "mean_absolute_difference_as_percent_of_the_mean_size": 28.5, "mean_absolute_difference_in_changes_between_members_as_percent_of_their_mean_size": 13.6}, "HSE06 against r²SCAN+rVV10": {"on_each_member's_sign": {"agree": 3, "disagree": 0}, "on_each_pair's_order": {"agree": 3, "disagree": 0}, "mean_difference": 1.07, "mean_absolute_difference_as_percent_of_the_mean_size": 25.2, "mean_absolute_difference_in_changes_between_members_as_percent_of_their_mean_size": 18.2}}}, {"quantity": "the crystal's ionisation energy through the film's faces, as their mean, in eV", "methods_and_checks": ["Single points, in VASP unless another code is named, on r²SCAN+rVV10 structures that the learned potential PET-MAD searched, at 0 K with static nuclei. One-shot HSE06 is HSE06's energy and levels on r²SCAN+rVV10's orbitals, without self-consistency. The crystals' ionisation energies in HSE06, one-shot or self-consistent, against 9 from photoemission on oxides and GaN: 7% off on average (our mark is 10%), and 3 are too large in size; the changes between them are 71% off (mark 50%), and 24 of 27 go the right way. This missed our marks. A search with twice the effort, from another seed, found a lower form, by over 0.02 J/m², in 3 of 34 films with an ending or moved ions that keep their phase. The largest gain was 0.09 J/m², or 8% of their mean surface energy. The records give the forms so found, but a film with no such start may have missed as much. With hydrogen on the faces, the levels depend on which of several nearly tied arrangements is lowest. In 33 of our first 94 watered films with several forms, those within 0.1 eV of each other differed by over 0.5 eV in the vacuum's step, and by up to 1.9 eV, or 30% of an ionisation energy. One-shot gaps are wider than self-consistent ones by 10% in TiO2, 32% in CeO2, and within 5% of them in our other compounds that had both."], "members": [{"member": "HfO2", "note": "It was cut through a plane of cations, which left at least one face grooved or stepped, with its outer plane only partly filled. Its layers here are equal groups of cations in order of their heights as cut, and one may span two planes. It lies on another cut of the crystal than the one that breaks the fewest bonds, on which it ended higher or left its phase. Like films may lie on either cut, and a difference between them can be mainly due to that. The bare film that its change counts from lies on another cut of the crystal, so that change includes rearranging the film from one cut to the other. Its cut leaves two unlike faces.", "r²SCAN+rVV10": 8.14, "one-shot HSE06": 8.88, "HSE06": 8.88}, {"member": "ZrO2", "r²SCAN+rVV10": 8.69, "one-shot HSE06": 9.42, "HSE06": 9.47}, {"member": "Hf0.5Zr0.5O2", "note": "It was cut through a plane of cations, which left at least one face grooved or stepped, with its outer plane only partly filled. Its layers here are equal groups of cations in order of their heights as cut, and one may span two planes. It lies on another cut of the crystal than the one that breaks the fewest bonds, on which it ended higher or left its phase. Like films may lie on either cut, and a difference between them can be mainly due to that. The bare film that its change counts from lies on another cut of the crystal, so that change includes rearranging the film from one cut to the other. Its cut leaves two unlike faces.", "r²SCAN+rVV10": 8.25, "one-shot HSE06": 8.98, "HSE06": 8.98}], "agreement": {"margin": 0.05, "all methods": {"on_each_member's_sign": {"agree": 3, "disagree": 0}, "on_each_pair's_order": {"agree": 3, "disagree": 0}}, "one-shot HSE06 against r²SCAN+rVV10": {"on_each_member's_sign": {"agree": 3, "disagree": 0}, "on_each_pair's_order": {"agree": 3, "disagree": 0}, "mean_difference": 0.733, "mean_absolute_difference_as_percent_of_the_mean_size": 8.8, "mean_absolute_difference_in_changes_between_members_as_percent_of_their_mean_size": 1.8}, "HSE06 against r²SCAN+rVV10": {"on_each_member's_sign": {"agree": 3, "disagree": 0}, "on_each_pair's_order": {"agree": 3, "disagree": 0}, "mean_difference": 0.75, "mean_absolute_difference_as_percent_of_the_mean_size": 9.0, "mean_absolute_difference_in_changes_between_members_as_percent_of_their_mean_size": 9.1}}}, {"quantity": "the energy of the change from the bare film, against free HCl at 0 K, in eV for each (HCl taken up)", "methods_and_checks": ["Single points, in VASP unless another code is named, on r²SCAN+rVV10 structures that the learned potential PET-MAD searched, at 0 K with static nuclei. One-shot HSE06 is HSE06's energy and levels on r²SCAN+rVV10's orbitals, without self-consistency. It hasn't been checked against measurements. A search with twice the effort, from another seed, found a lower form, by over 0.02 J/m², in 3 of 34 films with an ending or moved ions that keep their phase. The largest gain was 0.09 J/m², or 8% of their mean surface energy. The records give the forms so found, but a film with no such start may have missed as much."], "members": [{"member": "HfO2", "note": "It was cut through a plane of cations, which left at least one face grooved or stepped, with its outer plane only partly filled. Its layers here are equal groups of cations in order of their heights as cut, and one may span two planes. It lies on another cut of the crystal than the one that breaks the fewest bonds, on which it ended higher or left its phase. Like films may lie on either cut, and a difference between them can be mainly due to that. The bare film that its change counts from lies on another cut of the crystal, so that change includes rearranging the film from one cut to the other. Its cut leaves two unlike faces.", "r²SCAN+rVV10": -2.256, "r²SCAN": -2.144, "PBEsol": -1.978, "LDA": -2.216, "one-shot HSE06": -2.092, "HSE06": -2.098}, {"member": "ZrO2", "r²SCAN+rVV10": -2.072, "r²SCAN": -1.891, "PBEsol": -1.788, "LDA": -2.154, "one-shot HSE06": -1.771, "HSE06": -1.773}, {"member": "Hf0.5Zr0.5O2", "note": "It was cut through a plane of cations, which left at least one face grooved or stepped, with its outer plane only partly filled. Its layers here are equal groups of cations in order of their heights as cut, and one may span two planes. It lies on another cut of the crystal than the one that breaks the fewest bonds, on which it ended higher or left its phase. Like films may lie on either cut, and a difference between them can be mainly due to that. The bare film that its change counts from lies on another cut of the crystal, so that change includes rearranging the film from one cut to the other. Its cut leaves two unlike faces.", "r²SCAN+rVV10": -2.153, "r²SCAN": -2.042, "PBEsol": -1.88, "LDA": -2.116, "one-shot HSE06": -2.005, "HSE06": -2.008}], "agreement": {"margin": 0.03, "all methods": {"on_each_member's_sign": {"agree": 3, "disagree": 0}, "on_each_pair's_order": {"agree": 2, "disagree": 1}}, "r²SCAN against r²SCAN+rVV10": {"on_each_member's_sign": {"agree": 3, "disagree": 0}, "on_each_pair's_order": {"agree": 3, "disagree": 0}, "mean_difference": 0.135, "mean_absolute_difference_as_percent_of_the_mean_size": 6.2, "mean_absolute_difference_in_changes_between_members_as_percent_of_their_mean_size": 38.0}, "PBEsol against r²SCAN+rVV10": {"on_each_member's_sign": {"agree": 3, "disagree": 0}, "on_each_pair's_order": {"agree": 3, "disagree": 0}, "mean_difference": 0.278, "mean_absolute_difference_as_percent_of_the_mean_size": 12.9, "mean_absolute_difference_in_changes_between_members_as_percent_of_their_mean_size": 6.0}, "LDA against r²SCAN+rVV10": {"on_each_member's_sign": {"agree": 3, "disagree": 0}, "on_each_pair's_order": {"agree": 2, "disagree": 1}, "mean_difference": -0.00167, "mean_absolute_difference_as_percent_of_the_mean_size": 2.5, "mean_absolute_difference_in_changes_between_members_as_percent_of_their_mean_size": 66.3}, "one-shot HSE06 against r²SCAN+rVV10": {"on_each_member's_sign": {"agree": 3, "disagree": 0}, "on_each_pair's_order": {"agree": 3, "disagree": 0}, "mean_difference": 0.204, "mean_absolute_difference_as_percent_of_the_mean_size": 9.5, "mean_absolute_difference_in_changes_between_members_as_percent_of_their_mean_size": 83.2}, "HSE06 against r²SCAN+rVV10": {"on_each_member's_sign": {"agree": 3, "disagree": 0}, "on_each_pair's_order": {"agree": 3, "disagree": 0}, "mean_difference": 0.201, "mean_absolute_difference_as_percent_of_the_mean_size": 9.3, "mean_absolute_difference_in_changes_between_members_as_percent_of_their_mean_size": 83.7}}}, {"quantity": "the mean surface stress, in N/m", "methods_and_checks": ["Single points, in VASP unless another code is named, on r²SCAN+rVV10 structures that the learned potential PET-MAD searched, at 0 K with static nuclei. One-shot HSE06 is HSE06's energy and levels on r²SCAN+rVV10's orbitals, without self-consistency. It hasn't been checked against measurements. A search with twice the effort, from another seed, found a lower form, by over 0.02 J/m², in 3 of 34 films with an ending or moved ions that keep their phase. The largest gain was 0.09 J/m², or 8% of their mean surface energy. The records give the forms so found, but a film with no such start may have missed as much."], "members": [{"member": "HfO2", "note": "It was cut through a plane of cations, which left at least one face grooved or stepped, with its outer plane only partly filled. Its layers here are equal groups of cations in order of their heights as cut, and one may span two planes. It lies on another cut of the crystal than the one that breaks the fewest bonds, on which it ended higher or left its phase. Like films may lie on either cut, and a difference between them can be mainly due to that. The bare film that its change counts from lies on another cut of the crystal, so that change includes rearranging the film from one cut to the other. Its cut leaves two unlike faces.", "r²SCAN+rVV10": -0.94}, {"member": "ZrO2", "r²SCAN+rVV10": -0.57}, {"member": "Hf0.5Zr0.5O2", "note": "It was cut through a plane of cations, which left at least one face grooved or stepped, with its outer plane only partly filled. Its layers here are equal groups of cations in order of their heights as cut, and one may span two planes. It lies on another cut of the crystal than the one that breaks the fewest bonds, on which it ended higher or left its phase. Like films may lie on either cut, and a difference between them can be mainly due to that. The bare film that its change counts from lies on another cut of the crystal, so that change includes rearranging the film from one cut to the other. Its cut leaves two unlike faces.", "r²SCAN+rVV10": -0.89}]}]}